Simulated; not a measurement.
{"formula": "Li2O2", "space_group": "P6_3/mmc", "property": "effective masses", "method": {"name": "r²SCAN without spin–orbit coupling or phonons, as the bare bands' conductivity masses, averaged over each edge's carriers at 300 K", "program": "The DFT code and BoltzTraP2 26.3.1"}, "notes": ["A carrier's mass is the harmonic mean over directions.", "The distance to the next band is the least at one k-point, among the states within 0.1 eV of the edge.", "Coordinates of k are in the reciprocal axes of the conventional cell.", "The remaining notes are on the crystal's structure and ground state.", "The gap in r²SCAN is typically 20 to 30% too narrow, by our tests."], "caution": "Some of these results are doubtful; see the notes after them.", "structure": {"cell": {"a": 3.112, "c": 7.595}, "sites": [["Li", "2a", 0, 0, 0], ["Li", "2c", "1/3", "2/3", 0.25], ["O", "4f", "1/3", "2/3", 0.6494]], "relaxed_in": "r²SCAN", "starting_structure": "a calculated one from the Materials Project"}, "values": {"electron_mass_mₑ": 0.94, "electron_masses_by_direction_mₑ": {"in the ab plane": 2.6, "along c": 0.41}, "electron_density_of_states_mass_mₑ": 1.4, "effective_density_of_conduction_states_at_300_K_per_cm3": 4e+19, "conduction_bottom_at": "Γ", "distance_to_the_next_conduction_band_eV": 2.23, "hole_mass_mₑ": 3.8, "hole_masses_by_direction_mₑ": {"in the ab plane": 4.3, "along c": 3.0}, "hole_density_of_states_mass_mₑ": 10, "effective_density_of_valence_states_at_300_K_per_cm3": 8.2e+20, "valence_top_at": "near k = (0.09, 0, 0)", "distance_to_the_next_valence_band_eV": 0.0}, "ground_state": {"method": "r²SCAN", "program": "dft", "energy_above_hull_meV_per_atom": 0, "magnetic_order": "none"}, "notes_on_the_results": {"notes": ["The valence band comes within 0.02 eV of its top at Γ too."], "on_the_method": {"known_error": "We have no test on bands as narrow as its holes', whose masses depend strongly on the functional, and whose real carriers often hop as small polarons, while in our tests the electrons' masses of 12 semiconductors were 8% off HSE06's."}}, "run_times": {"this_property": ["r²SCAN single point with band energies, 6 runs (8 atoms, 192 k-points): from 1 s (bands at 84 k-points) to 3 s (bands at 320 k-points) on 4 vCPUs (AMD EPYC), summing to 12 s.", "BoltzTraP2, band interpolation and Boltzmann transport (8 atoms, 5 bands, 445 irreducible k-points): 15 s on 4 vCPUs (AMD EPYC).", "Together these used 1.8 vCPU-minutes."]}}